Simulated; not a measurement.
{"formula": "Gd2(CN2)NBr", "space_group": "Cmmm", "property": "relaxed structure and formation energy", "method": {"name": "r²SCAN", "program": "dft", "known_error": "On compounds other than oxides and halides in our tests, it missed measured formation enthalpies by 0.06 eV per atom and volumes by 1.6% on average. Its competing phases and elements may have used any of our builds. Put on one zero, their energies agreed within 0.13 meV per atom in nine of ten, but about one magnetic run in fifty ended in another state."}, "notes": ["A learned potential took the relaxation's first steps, and DFT finished it. No distortion of lower symmetry was looked for, except any that an order of spins or orbitals brings, so the crystal may be unstable against one.", "The hull is built from a list of measured and predicted phases of these elements, in the same method. Most of those were relaxed by a learned potential and then loosely by DFT, which in a few left the potential's cell as it was.", "A label such as Gd1 counts that element's sites, in the structure's order.", "Our list of phases has no other structure of this formula, so none was compared.", "Its gap is called direct or indirect in the zone of the magnetic cell, which is twice as large as the crystal's primitive cell and folds its bands.", "The gap in r²SCAN is typically 20 to 30% too narrow, by our tests.", "r²SCAN can choose the wrong magnetic order, or give one to a crystal that really has none."], "caution": "Some of these results are doubtful; see the notes after them.", "values": {"formation_energy_eV_per_atom": -1.459, "energy_above_hull_meV_per_atom": 0, "cohesive_energy_eV_per_atom": 5.94, "band_gap_eV": 2.08, "gap_is_direct": true, "least_direct_gap_eV": 2.08, "density_g_per_cm3": 6.41, "volume_Å3_per_atom": 16.6, "magnetic_order": "antiferromagnetic", "kind_of_order_is_decided_in_this_method": false, "net_moment_μB_per_formula_unit": 0.0, "dimensions_of_bonding": 3, "is_polar": false, "nearest_neighbours_Å": {"C–N": 1.23, "Gd–N": 2.23, "Gd–Br": 3.17}, "neighbours": {"Gd1": "4 N (2 at 2.23 and 2 at 2.54 Å, the nearest two 116° apart) and 4 Br at 3.24 Å [GdN₄Br₄ square antiprism]", "Gd2": "6 N (2 at 2.27 and 4 at 2.53 Å) and 1 Br at 3.17 Å", "C": "2 N at 1.23 Å (180° apart)", "N1": "4 Gd (2 at 2.23 and 2 at 2.27 Å)", "N2": "1 C at 1.23 Å and 3 Gd (2 at 2.53 and 1 at 2.54 Å)", "Br": "5 Gd (1 at 3.17 and 4 at 3.24 Å)"}, "shortest_distances_of_other_pairs_Å": {"Gd–C": 3.32, "Gd–Gd": 3.52}, "lowest_mixture_of_other_formulas": [{"formula": "Gd2(CN2)3", "space_group": "C2/m", "share_of_atoms": 0.524, "formation_energy_eV_per_atom": -0.894, "structure_is_by_analogy": true}, {"formula": "Gd2NBr3", "space_group": "P-1", "share_of_atoms": 0.286, "formation_energy_eV_per_atom": -2.093, "structure_is_from": "the Materials Project"}, {"formula": "GdN", "space_group": "Fm-3m", "share_of_atoms": 0.191, "formation_energy_eV_per_atom": -1.779, "structure_is_from": "the Materials Project"}], "energy_above_that_mixture_meV_per_atom": -54}, "structure": {"cell": {"a": 9.314, "b": 13.211, "c": 3.777}, "sites": [["Gd", "4g", 0.2187, 0, 0], ["Gd", "4j", 0, 0.3668, 0.5], ["C", "4e", 0.25, 0.25, 0], ["N", "4h", 0.3463, 0, 0.5], ["N", "8p", 0.1705, 0.324, 0], ["Br", "4j", 0, 0.1267, 0.5]], "relaxed_in": "r²SCAN", "before_relaxation": {"source": "a calculated one, made by putting other elements into a structure from the Materials Project or the Crystallography Open Database and relaxing it with the learned potential PET-OMat", "space_group": "Cmmm", "cell": {"a": 9.373, "b": 13.274, "c": 3.804}, "sites": [["Gd", "4g", 0.2205, 0, 0], ["Gd", "4j", 0, 0.3672, 0.5], ["C", "4e", 0.25, 0.25, 0], ["N", "4h", 0.3477, 0, 0.5], ["N", "8p", 0.1705, 0.3242, 0], ["Br", "4j", 0, 0.1261, 0.5]]}}, "notes_on_the_results": {"notes": ["Through its 4 N and 4 Br, Gd1 shares faces with 3 Gd, edges with 6 Gd, and corners with 4 Gd. Through its 6 N and 1 Br, Gd2 shares edges with 7 Gd, and corners with 4 Gd. That count leaves out C.", "The formation energy is relative to ferromagnetic hcp Gd, graphite, N₂ molecules and solid Br₂.", "The relaxed crystal is itself among the listed phases, one built by analogy with a form of Ce₂CN₃Cl.", "The magnetic order is undecided, since the lowest states are too close to rank with confidence."]}, "run_times": {"relaxation_and_ground_state": ["r²SCAN single point, 22 runs (spin-polarised): from 11 s (14 atoms, 48 k-points, light settings) to 74 s (14 atoms, 192 k-points) on 4 vCPUs, summing to 9.6 min.", "r²SCAN single point, 10 runs (28 atoms, spin-polarised): from 7 s (24 k-points, light settings) to 24 s (96 k-points) on 16 vCPUs (Intel Xeon), summing to 2.0 min.", "r²SCAN relaxation (14 atoms, 40 k-points, spin-polarised, 6 steps): 45 s on 4 vCPUs (Intel Xeon Platinum 8124M).", "r²SCAN single point with band energies, 2 runs (28 atoms, 96 k-points, spin-polarised): 2.0 min (bands at 10 k-points) and 2.9 min (bands at 30 k-points) on 4 vCPUs (Intel Xeon 6975P-C).", "Together these used 93 vCPU-minutes."]}}